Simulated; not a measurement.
{"series": "Permittivity and gap: perovskite BaTiO₃ with 2 La for Ba in 8 formula units, made neutral, with its cations in a quasi-random order, stress-free", "what_changes": "what makes it neutral", "about": "These values are gathered from the members' own records, and the series may have further members that aren't given here. A pair of members is compared in the methods that have both. The methods disagree on it if two put it in opposite orders, each by more than any stated margin, and it's otherwise too close to tell if one is within that margin. Signs are counted likewise. A percentage is null where the mean size is within the margin. Agreement between methods doesn't show that they're right.", "quantities": [{"quantity": "1000 over the mean static permittivity", "methods_and_checks": ["DFT in VASP at 0 K, in small ordered cells, from structures that the learned potential PET-MAD proposed. Each functional has its own relaxations. A ferroelectric cell's permittivity is that of one frozen domain. So a dopant or strain that makes it more polar can lower it here, and yet raise it at room temperature, by bringing the Curie point nearer. No such permittivity has a check against measurements. Of the checks against measurements that bear on such cells, r²SCAN+rVV10 passed 2 and missed 3, as the members' records say. It missed the check of changes with doping and alloying. A doped cell is one arrangement in one shape of cell, either of which can decide the sign of a change."], "members": [{"member": "2 Ga for Ti", "note": "As the cell repeats, its added La and Ga atoms form endless rows of sites under 4 Å apart. By formal charges, its ions' shifts give a polarisation in µC/cm² of 12.1 in r²SCAN+rVV10, 13 in PBEsol and 8.7 in the LDA. Its own record lists a doubt.", "r²SCAN+rVV10": 8.5, "PBEsol": 7.5, "LDA": 5.2}, {"member": "2 Sc for Ti", "note": "As the cell repeats, its added La and Sc atoms form endless rows of sites under 4 Å apart. By formal charges, its ions' shifts give a polarisation in µC/cm² of 21.1 in r²SCAN+rVV10, 22.8 in PBEsol and 19.4 in the LDA. Its own record lists a doubt.", "r²SCAN+rVV10": 18.4, "PBEsol": 16.6, "LDA": 12.6}], "agreement": {"margin": 0.4, "all methods": {"on_each_member's_sign": {"agree": 2, "disagree": 0}, "on_each_pair's_order": {"agree": 1, "disagree": 0}}, "PBEsol against r²SCAN+rVV10": {"on_each_member's_sign": {"agree": 2, "disagree": 0}, "on_each_pair's_order": {"agree": 1, "disagree": 0}, "mean_difference": -1.4, "mean_absolute_difference_as_percent_of_the_mean_size": 10.4, "mean_absolute_difference_in_changes_between_members_as_percent_of_their_mean_size": 8.1}, "LDA against r²SCAN+rVV10": {"on_each_member's_sign": {"agree": 2, "disagree": 0}, "on_each_pair's_order": {"agree": 1, "disagree": 0}, "mean_difference": -4.55, "mean_absolute_difference_as_percent_of_the_mean_size": 33.8, "mean_absolute_difference_in_changes_between_members_as_percent_of_their_mean_size": 25.3}}}, {"quantity": "the permittivity between fields of ±1 MV/cm along the most polarisable axis", "methods_and_checks": ["DFT in VASP at 0 K, in small ordered cells, from structures that the learned potential PET-MAD proposed. Each functional has its own relaxations. Of the checks against measurements that bear on such cells, r²SCAN+rVV10 passed none and missed 1, as the members' records say. A doped cell is one arrangement in one shape of cell, either of which can decide the sign of a change."], "members": [{"member": "2 Ga for Ti", "note": "As the cell repeats, its added La and Ga atoms form endless rows of sites under 4 Å apart. The field switches it in every functional. Its own record lists a doubt.", "r²SCAN+rVV10": 183.0, "PBEsol": 192.0, "LDA": 167.0}, {"member": "2 Sc for Ti", "note": "As the cell repeats, its added La and Sc atoms form endless rows of sites under 4 Å apart. The field switches it in PBEsol and the LDA. Its own record lists a doubt.", "r²SCAN+rVV10": 75.1, "PBEsol": 277.0, "LDA": 230.0}], "agreement": {"margin": 5.0, "all methods": {"on_each_member's_sign": {"agree": 2, "disagree": 0}, "on_each_pair's_order": {"agree": 0, "disagree": 1}}, "PBEsol against r²SCAN+rVV10": {"on_each_member's_sign": {"agree": 2, "disagree": 0}, "on_each_pair's_order": {"agree": 0, "disagree": 1}, "mean_difference": 105.0, "mean_absolute_difference_as_percent_of_the_mean_size": 81.7, "mean_absolute_difference_in_changes_between_members_as_percent_of_their_mean_size": 178.8}, "LDA against r²SCAN+rVV10": {"on_each_member's_sign": {"agree": 2, "disagree": 0}, "on_each_pair's_order": {"agree": 0, "disagree": 1}, "mean_difference": 69.5, "mean_absolute_difference_as_percent_of_the_mean_size": 66.2, "mean_absolute_difference_in_changes_between_members_as_percent_of_their_mean_size": 158.4}}}, {"quantity": "the gap, in eV", "methods_and_checks": ["DFT in VASP at 0 K, in small ordered cells, from structures that the learned potential PET-MAD proposed. Each functional has its own relaxations, but for the hybrids and any G₀W₀, which are on the r²SCAN+rVV10 structures. Of the checks against measurements that bear on such cells, HSE06 passed 1 and missed none, as the members' records say. A doped cell is one arrangement in one shape of cell, either of which can decide the sign of a change."], "members": [{"member": "2 Ga for Ti", "note": "As the cell repeats, its added La and Ga atoms form endless rows of sites under 4 Å apart. Its own record lists a doubt.", "r²SCAN+rVV10": 2.48, "PBEsol": 2.12, "LDA": 1.95, "HSE06": 3.61, "dielectric-dependent hybrid": 3.61}, {"member": "2 Sc for Ti", "note": "As the cell repeats, its added La and Sc atoms form endless rows of sites under 4 Å apart. Its own record lists a doubt.", "r²SCAN+rVV10": 2.76, "PBEsol": 2.39, "LDA": 2.21, "HSE06": 3.89, "dielectric-dependent hybrid": 3.95}], "agreement": {"margin": 0.02, "all methods": {"on_each_member's_sign": {"agree": 2, "disagree": 0}, "on_each_pair's_order": {"agree": 1, "disagree": 0}}, "PBEsol against r²SCAN+rVV10": {"on_each_member's_sign": {"agree": 2, "disagree": 0}, "on_each_pair's_order": {"agree": 1, "disagree": 0}, "mean_difference": -0.365, "mean_absolute_difference_as_percent_of_the_mean_size": 13.9, "mean_absolute_difference_in_changes_between_members_as_percent_of_their_mean_size": 3.6}, "LDA against r²SCAN+rVV10": {"on_each_member's_sign": {"agree": 2, "disagree": 0}, "on_each_pair's_order": {"agree": 1, "disagree": 0}, "mean_difference": -0.54, "mean_absolute_difference_as_percent_of_the_mean_size": 20.6, "mean_absolute_difference_in_changes_between_members_as_percent_of_their_mean_size": 7.1}, "HSE06 against r²SCAN+rVV10": {"on_each_member's_sign": {"agree": 2, "disagree": 0}, "on_each_pair's_order": {"agree": 1, "disagree": 0}, "mean_difference": 1.13, "mean_absolute_difference_as_percent_of_the_mean_size": 43.1, "mean_absolute_difference_in_changes_between_members_as_percent_of_their_mean_size": 0.0}, "dielectric-dependent hybrid against r²SCAN+rVV10": {"on_each_member's_sign": {"agree": 2, "disagree": 0}, "on_each_pair's_order": {"agree": 1, "disagree": 0}, "mean_difference": 1.16, "mean_absolute_difference_as_percent_of_the_mean_size": 44.3, "mean_absolute_difference_in_changes_between_members_as_percent_of_their_mean_size": 21.4}}}]}